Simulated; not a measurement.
{"formula": "LiSrGdTe3", "space_group": "Cmcm", "property": "effective masses", "method": {"name": "r²SCAN+rVV10 without spin–orbit coupling or phonons, as the bare bands' conductivity masses, averaged over each edge's carriers at 300 K", "program": "The DFT code and BoltzTraP2 26.3.1", "known_error": "We have no test on magnets, whose masses depend strongly on the functional."}, "notes": ["A carrier's mass is the harmonic mean over directions.", "The distance to the next band is the least at one k-point, among the states within 0.1 eV of the edge.", "Spin–orbit coupling on its heavy atoms can change the masses markedly.", "The moments are held in their order, which a real crystal may have lost at 300 K. Another order, even of nearly the same energy, can halve or double a heavy mass.", "The remaining notes are on the crystal's structure and ground state.", "The gap in r²SCAN+rVV10 is typically 20 to 30% too narrow, by our tests.", "With spin–orbit coupling a gap in r²SCAN+rVV10 is usually too narrow, so it needn't be nearer the real one than the gap without.", "r²SCAN+rVV10 can choose the wrong magnetic order, or give one to a crystal that really has none."], "caution": "The crystal's structure or ground state is in some doubt; see the notes after the results.", "structure": {"cell": {"a": 4.448, "b": 14.516, "c": 11.465}, "sites": [["Li", "4c", 0, 0.4765, 0.25], ["Sr", "4c", 0, 0.7542, 0.25], ["Gd", "4a", 0, 0, 0], ["Te", "4c", 0, 0.0838, 0.25], ["Te", "8f", 0, 0.3595, 0.0644]], "relaxed_in": "r²SCAN+rVV10", "starting_structure": "a calculated one from the Open Quantum Materials Database"}, "values": {"electron_mass_mₑ": 0.53, "electron_masses_by_direction_mₑ": {"along a": 0.33, "along b": 0.61, "along c": 0.92}, "electron_density_of_states_mass_mₑ": 0.55, "effective_density_of_conduction_states_at_300_K_per_cm3": 1e+19, "distance_to_the_next_conduction_band_of_its_spin_eV": 0.3, "hole_mass_mₑ": 0.59, "hole_masses_by_direction_mₑ": {"along c": 0.29, "along a": 1.1, "along b": 1.2}, "hole_density_of_states_mass_mₑ": 0.7, "effective_density_of_valence_states_at_300_K_per_cm3": 1.5e+19, "distance_to_the_next_valence_band_of_its_spin_eV": 0.03}, "ground_state": {"method": "r²SCAN+rVV10", "program": "dft", "energy_above_hull_meV_per_atom": 23, "magnetic_order": "antiferromagnetic"}, "notes_on_the_results": {"notes": ["The magnetic cell is twice as large as the crystal's primitive cell. That folds the bands, so the next band can be the same one, brought from another wavevector.", "The remaining notes are on the crystal's structure and ground state.", "The ground state's band edges weren't searched for again with spin–orbit coupling, so its gap with that may be too wide."]}, "run_times": {"this_property": ["r²SCAN+rVV10 single point with band energies, 6 runs (24 atoms, 72 k-points, spin-polarised): from 70 s (bands at 32 k-points) to 4.7 min (bands at 320 k-points) on 16 vCPUs (Intel Xeon), summing to 19 min.", "BoltzTraP2, band interpolation and Boltzmann transport (24 atoms, 12 bands, 525 irreducible k-points): 18 s on 4 vCPUs (AMD EPYC).", "Together these used 5.2 vCPU-hours."]}}